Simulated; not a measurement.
{"formula": "KMgPO4", "space_group": "P2_1/c", "property": "effective masses", "method": {"name": "r²SCAN without spin–orbit coupling or phonons, as the bare bands' conductivity masses, averaged over each edge's carriers at 300 K", "program": "The DFT code and BoltzTraP2 26.3.1", "known_error": "We have no test on bands as narrow as its holes', whose masses depend strongly on the functional, and whose real carriers often hop as small polarons, while in our tests the electrons' masses of 12 semiconductors were 8% off HSE06's."}, "notes": ["A carrier's mass is the harmonic mean over directions.", "The distance to the next band is the least at one k-point, among the states within 0.1 eV of the edge.", "A density-of-states mass gives the effective density of states at 300 K, and can lie under the conductivity mass where a band isn't parabolic.", "Values are capped at 50 mₑ. A heavier mass is only rough, and the interpolation's noise can make it far too light.", "Coordinates of k are in the reciprocal axes of the conventional cell.", "The remaining notes are on the crystal's structure and ground state.", "The gap in r²SCAN is typically 20 to 30% too narrow, by our tests."], "structure": {"cell": {"a": 8.529, "b": 5.085, "c": 19.059, "beta": 91.8}, "sites": [["K", "4e", 0.0052, 0.2127, 0.0932], ["K", "4e", 0.4776, 0.7224, 0.3396], ["Mg", "4e", 0.1574, 0.225, 0.7672], ["Mg", "4e", 0.3177, 0.7248, 0.5288], ["P", "4e", 0.2041, 0.7039, 0.1873], ["P", "4e", 0.2968, 0.2463, 0.4353], ["O", "4e", 0.0484, 0.5925, 0.2173], ["O", "4e", 0.1971, 0.6618, 0.1074], ["O", "4e", 0.22, 0.174, 0.8647], ["O", "4e", 0.2187, 0.0999, 0.9948], ["O", "4e", 0.2251, 0.5025, 0.7032], ["O", "4e", 0.2786, 0.5517, 0.9472], ["O", "4e", 0.3294, 0.5348, 0.225], ["O", "4e", 0.4721, 0.1822, 0.9346]], "relaxed_in": "r²SCAN", "starting_structure": "a calculated one from the Materials Project"}, "values": {"electron_mass_mₑ": 0.53, "electron_masses_by_direction_mₑ": {"at 19° from the normal to the ab plane": 0.51, "across that direction": 0.54}, "electron_density_of_states_mass_mₑ": 0.52, "effective_density_of_conduction_states_at_300_K_per_cm3": 9.5e+18, "conduction_bottom_at": "Γ", "distance_to_the_next_conduction_band_eV": 0.27, "hole_mass_mₑ": "over 50", "hole_masses_by_direction_mₑ": {"along b": 32, "at 13° from the normal to the ab plane": "over 50", "at 13° from a": "over 50"}, "hole_density_of_states_mass_mₑ": 22, "effective_density_of_valence_states_at_300_K_per_cm3": 2.5e+21, "valence_top_at": "zone-boundary point k = (0, 0.5, 0)", "distance_to_the_next_valence_band_eV": 0.0}, "ground_state": {"method": "r²SCAN", "program": "dft", "energy_above_hull_meV_per_atom": 0, "magnetic_order": "none"}, "notes_on_the_results": {"notes": ["Holes, whose edge lies at the zone-boundary point k = (0, 0.5, 0): 31.6 mₑ along b, 57 at 13° from the normal to the ab plane and 320 at 13° from a, with a harmonic mean of 57. Their density-of-states mass, with all bands and valleys, is 21.5 mₑ. Two bands meet at the edge, to within 5 meV.", "The interpolation failed our checks on a uniform k-mesh of 70 points, so these masses are from one of 192, with any finer points near the band edges."]}, "run_times": {"this_property": ["r²SCAN single point with band energies, 13 runs (56 atoms, 12 k-points): from 11 s (bands at 1 k-point) to 2.9 min (bands at 87 k-points) on 16 vCPUs, summing to 18 min.", "BoltzTraP2, band interpolation and Boltzmann transport (56 atoms, 24 bands, 286 irreducible k-points): 16 s on 4 vCPUs (Intel Xeon).", "BoltzTraP2, band interpolation and Boltzmann transport (56 atoms, 24 bands, 1,005 irreducible k-points): 40 s on 32 vCPUs (AMD EPYC).", "Together these used 5.1 vCPU-hours."]}}